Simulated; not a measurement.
{"material": "amorphous Al₃₄Ta₃₄Hf₃₂ oxide", "family": "amorphous high-κ oxides", "design": {"base": "Al", "second": "Ta", "second_percent": 34, "third": "Hf", "third_percent": 32, "fourth": null, "fourth_percent": 0, "nitrogen": 0}, "nominal_atomic_percent": {"Al": 11.33, "Hf": 10.67, "O": 66.67, "Ta": 11.33}, "method": "One cell of this glass, which learned potentials quenched from the melt and DFT then relaxed. One cell's values scatter about the glass's. Springs kept the hot anions from pairing. So fast a quench leaves more disorder than a real glass has, and the composition may really crystallise or unmix. VASP then calculated the cells in r²SCAN+rVV10 at one k-point, without spin. A cell counts as relaxed if no force is over 0.15 eV/Å. A learned potential proposes how the ions follow a strain or a field, and directions in which it slides are pinned. That can leave one cell's modulus a fifth too high. The moduli are Voigt's averages, an upper bound. Neighbours are counted within 1.32 times the cation's usual distance to its three nearest anions, and their means are over the cations. The mean bond length averages each kind of bond's median. The formation energy is from the elements' crystals and molecules, whose runs had their own cutoff and k-meshes, with no correction. The electrons' responses are plain r²SCAN's. The spectrum is of independent electrons on a finer mesh, with the empty bands raised by HSE06's shift. Tauc's line is fitted where α is 30,000 to 200,000 per cm, and no gap is given where it ends well below the cells' lowest transitions. The index is at 633 nm, from ε∞ in a finite field, with that spectrum's dispersion.", "check_against_measurements": {"summary": "Against measurements on dense films and bulk glasses of oxides and oxynitrides, this method's mean error, and its root-mean-square error in a change, were: density 1% low and 5% (45 cases); Young's modulus 18% low and 21% (29 cases); index 1% high and 3% (34 cases); dielectric constant κ 3% low and 37% (76 cases); Tauc gap 13% low and 23% (31 cases, and 1 with no value). Over amorphous materials of all sorts, they were 1% high and 2% for 50 bond lengths, and 1% high and 13% for 53 coordination numbers. No formation energy or thermal conductivity was compared.", "properties": {"density": {"bar": "met", "least_change_taken_as_resolved": "12%"}, "Young's modulus": {"bar": "missed, with an error in a change of 21% (23% among films), against a bar of 11% and 64% for predicting no change", "least_change_taken_as_resolved": "26%"}, "refractive index": {"bar": "missed, with an error in a change of 4.1% among films, against a bar of 3.5% and 19% for predicting no change", "least_change_taken_as_resolved": "7%"}, "dielectric constant κ": {"bar": "missed, with an error in a change of 37% (45% among films), against a bar of 15% and 90% for predicting no change", "least_change_taken_as_resolved": "57%"}, "Tauc gap": {"bar": "missed, with an error in a change of 23%, against a bar of 9% and 39% for predicting no change", "least_change_taken_as_resolved": "26%"}, "mean bond length": {"bar": "missed, with an error in a change of 2.7% among films, against a bar of 2% and 22% for predicting no change", "least_change_taken_as_resolved": "4%"}, "mean coordination number": {"bar": "missed, with an error in a change of 13% (15% among films), against a bar of 10% and 69% for predicting no change", "least_change_taken_as_resolved": "17%"}}}, "atoms_in_the_cell": {"Al": 11, "Hf": 10, "O": 64, "Ta": 11}, "density_g_per_cm3": 7.298, "youngs_modulus_gpa": 125.295, "mean_coordination": 5.656, "mean_bond_length_angstrom": 1.985, "formation_energy_ev_per_atom": -3.316, "bulk_modulus_gpa": 104.799, "shear_modulus_gpa": 48.163, "failures": [], "structure_from_the_learned_potential": {"cubic_cell_side_angstrom": 10.562, "positions_angstrom": {"Al": [[7.79, 9.392, 0.425], [4.06, 2.221, 4.794], [1.403, 6.777, 5.238], [0.702, 6.652, 0.917], [8.728, 7.687, 5.323], [2.073, 7.401, 8.325], [7.247, 4.857, 5.085], [10.501, 4.2, 9.802], [8.516, 6.18, 1.27], [2.711, 4.636, 3.826], [6.137, 7.212, 10.484]], "Hf": [[2.987, 4.737, 6.949], [3.564, 7.226, 2.413], [0.857, 1.463, 8.493], [6.615, 8.688, 3.245], [9.721, 0.549, 5.954], [4.92, 9.571, 8.475], [7.941, 1.447, 8.665], [10.415, 8.801, 3.064], [10.487, 3.884, 6.362], [10.053, 0.893, 0.818]], "O": [[1.488, 3.26, 7.502], [8.513, 8.69, 3.758], [3.488, 9.279, 9.928], [2.768, 0.974, 4.765], [5.634, 1.143, 9.191], [0.051, 2.335, 5.035], [3.588, 3.833, 5.214], [4.539, 6.707, 0.586], [2.19, 5.754, 1.472], [0.139, 10.478, 4.277], [5.054, 7.489, 3.773], [4.365, 3.864, 0.271], [4.215, 3.546, 8.122], [9.383, 9.713, 1.55], [9.595, 2.17, 7.312], [2.045, 3.158, 3.095], [5.601, 10.51, 3.816], [6.347, 5.367, 6.609], [9.907, 7.069, 2.012], [10.374, 7.333, 4.707], [1.636, 8.297, 1.661], [3.737, 1.025, 0.775], [7.421, 3.418, 8.537], [10.116, 2.439, 9.884], [3.465, 6.038, 8.622], [1.718, 4.098, 9.958], [2.11, 8.572, 5.029], [7.062, 6.083, 9.444], [9.13, 9.205, 6.207], [4.506, 10.314, 6.515], [1.152, 0.291, 6.85], [7.362, 6.581, 4.668], [2.865, 1.344, 8.815], [6.225, 2.188, 1.296], [1.592, 6.829, 9.952], [8.613, 4.488, 6.035], [1.577, 6.34, 6.986], [5.542, 7.896, 7.552], [1.273, 4.823, 5.179], [6.982, 0.067, 7.496], [6.65, 10.059, 1.688], [3.012, 8.795, 7.608], [4.307, 5.004, 2.792], [6.66, 3.844, 3.854], [7.163, 5.0, 1.518], [10.1, 2.156, 2.332], [9.895, 5.38, 0.372], [5.488, 1.959, 5.746], [8.203, 0.59, 10.431], [2.395, 6.415, 3.794], [3.959, 6.318, 5.934], [1.305, 0.327, 2.096], [7.994, 0.982, 5.075], [0.542, 8.338, 8.197], [6.517, 8.849, 5.374], [1.031, 0.184, 10.187], [8.549, 7.034, 7.159], [9.556, 0.053, 8.238], [3.956, 9.375, 2.063], [4.637, 2.273, 3.122], [7.274, 7.581, 1.331], [8.786, 8.404, 9.859], [6.217, 8.894, 9.917], [9.764, 4.791, 8.285]], "Ta": [[6.354, 0.331, 5.669], [2.645, 9.961, 6.07], [5.606, 7.097, 5.883], [3.089, 5.332, 10.364], [5.782, 3.926, 2.219], [2.533, 9.917, 0.79], [9.365, 8.626, 8.118], [7.841, 5.177, 8.0], [0.973, 1.705, 3.479], [5.208, 0.774, 2.036], [4.256, 2.34, 9.512]]}}, "structure_relaxed_by_dft": {"cubic_cell_side_angstrom": 10.506, "positions_angstrom": {"Al": [[7.775, 9.341, 0.449], [4.068, 2.214, 4.774], [1.388, 6.729, 5.218], [0.686, 6.605, 0.926], [8.644, 7.661, 5.306], [2.054, 7.357, 8.288], [7.191, 4.812, 5.032], [10.45, 4.163, 9.758], [8.47, 6.137, 1.271], [2.707, 4.625, 3.802], [6.094, 7.19, 10.425]], "Hf": [[2.984, 4.711, 6.918], [3.547, 7.192, 2.405], [0.871, 1.466, 8.438], [6.589, 8.619, 3.235], [9.664, 0.581, 5.907], [4.88, 9.524, 8.424], [7.915, 1.448, 8.64], [10.39, 8.735, 3.096], [10.433, 3.902, 6.341], [10.0, 0.893, 0.826]], "O": [[1.491, 3.247, 7.46], [8.479, 8.663, 3.742], [3.455, 9.144, 9.862], [2.757, 0.993, 4.742], [5.637, 1.121, 9.116], [0.068, 2.353, 5.021], [3.599, 3.822, 5.185], [4.513, 6.673, 0.585], [2.174, 5.713, 1.463], [0.148, 10.446, 4.243], [4.989, 7.487, 3.798], [4.354, 3.836, 0.311], [4.194, 3.556, 8.126], [9.374, 9.644, 1.55], [9.542, 2.183, 7.273], [2.044, 3.17, 3.047], [5.57, 10.437, 3.818], [6.276, 5.316, 6.555], [9.849, 7.021, 2.026], [10.29, 7.263, 4.705], [1.634, 8.256, 1.655], [3.708, 1.013, 0.723], [7.358, 3.402, 8.506], [10.028, 2.417, 9.824], [3.437, 6.034, 8.575], [1.72, 4.014, 9.916], [2.045, 8.536, 4.955], [7.015, 6.062, 9.395], [9.11, 9.174, 6.171], [4.497, 10.238, 6.457], [1.139, 0.303, 6.801], [7.296, 6.54, 4.61], [2.9, 1.289, 8.71], [6.171, 2.152, 1.244], [1.564, 6.766, 9.901], [8.55, 4.478, 6.008], [1.524, 6.279, 6.967], [5.511, 7.847, 7.539], [1.292, 4.791, 5.14], [7.006, 0.045, 7.45], [6.654, 10.011, 1.712], [2.973, 8.744, 7.536], [4.29, 5.003, 2.784], [6.619, 3.788, 3.809], [7.126, 4.964, 1.489], [10.02, 2.166, 2.325], [9.848, 5.33, 0.394], [5.478, 1.961, 5.751], [8.166, 0.571, 10.393], [2.358, 6.394, 3.757], [3.886, 6.316, 5.9], [1.33, 0.36, 2.073], [7.962, 0.999, 4.981], [0.535, 8.298, 8.156], [6.535, 8.784, 5.367], [1.045, 0.196, 10.122], [8.461, 7.012, 7.111], [9.53, 0.073, 8.215], [3.958, 9.354, 2.039], [4.596, 2.243, 3.09], [7.228, 7.538, 1.341], [8.743, 8.34, 9.824], [6.178, 8.879, 9.886], [9.706, 4.779, 8.255]], "Ta": [[6.352, 0.331, 5.641], [2.62, 9.914, 6.011], [5.56, 7.059, 5.853], [3.074, 5.295, 10.312], [5.737, 3.882, 2.164], [2.5, 9.862, 0.753], [9.302, 8.598, 8.075], [7.783, 5.148, 7.947], [0.973, 1.725, 3.453], [5.169, 0.724, 2.032], [4.254, 2.299, 9.486]]}}, "run_times": ["melt and quench on the learned potential PET-MAD-S 1.6 (with VASP's single points, to correct its pressure), 6 runs (96 to 99 atoms): 3,864 to 7,675 s each on 4 vCPUs (AMD EPYC, Intel Xeon).", "r²SCAN+rVV10 relaxation in VASP, 6 runs (96 to 99 atoms): 303 to 774 s each on 16 vCPUs (AMD EPYC, Intel Xeon).", "r²SCAN response to a field in VASP, 4 runs (96 to 99 atoms): 1,007 to 1,862 s each on 16 vCPUs (AMD EPYC, Intel Xeon).", "r²SCAN+rVV10 force constants in VASP, 4 runs (96 to 99 atoms): 575 to 739 s each on 16 vCPUs (AMD EPYC, Intel Xeon).", "r²SCAN+rVV10 elastic constants in VASP, 6 runs (96 to 99 atoms): 610 to 1,495 s each on 16 vCPUs (AMD EPYC, Intel Xeon).", "HSE06 levels in VASP, 4 runs (96 to 99 atoms): 121 to 623 s each on 16 vCPUs (AMD EPYC, Intel Xeon).", "r²SCAN optical spectrum in VASP, 4 runs (96 to 99 atoms): 718 to 1,012 s each on 16 vCPUs (AMD EPYC)."]}